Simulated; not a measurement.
{"formula": "Ag2GaSbTe4", "space_group": "Fmm2", "property": "relaxed structure and formation energy", "method": {"name": "r²SCAN+rVV10", "program": "dft"}, "notes": ["A learned potential took the relaxation's first steps, and DFT finished it. No distortion of lower symmetry was looked for, except any that an order of spins or orbitals brings, so the crystal may be unstable against one.", "The values with spin–orbit coupling rest on a further run, with no atom moved. All the others leave it out.", "The hull is built from a list of measured and predicted phases of these elements, in the same method. Most of those were relaxed by a learned potential and then loosely by DFT, which in a few left the potential's cell as it was.", "In our tests the cohesive energies of 22 transition metals missed by 0.4 eV per atom on average, and a compound carries its elements' errors in proportion.", "A label such as Te1 counts that element's sites, in the structure's order.", "Our list of phases has no other structure of this formula, so none was compared.", "r²SCAN+rVV10 puts Cu's and Ag's filled d levels too high, so such a compound's gap is typically 0.6 to 1.1 eV too narrow, and can close."], "caution": "Some of these results are doubtful; see the notes after them.", "values": {"formation_energy_eV_per_atom": -0.107, "energy_above_hull_meV_per_atom": 99, "cohesive_energy_eV_per_atom": 2.88, "band_gap_eV": 0.0, "states_at_fermi_level_per_eV_per_atom": 0.03, "unenhanced_sommerfeld_coefficient_mJ_per_K2_per_mol_of_atoms": 0.07, "density_g_per_cm3": 6.03, "volume_Å3_per_atom": 31.57, "magnetic_order": "none", "formation_energy_with_spin_orbit_eV_per_atom": -0.1, "band_gap_with_spin_orbit_eV": 0.0, "states_at_fermi_level_with_spin_orbit_per_eV_per_atom": 0.03, "dimensions_of_bonding": 3, "is_polar": true, "nearest_neighbours_Å": {"Ga–Te": 2.59, "Ag–Te": 2.78, "Sb–Te": 2.89}, "neighbours": {"Ag": "4 Te (2 at 2.78 and 2 at 2.80 Å) [AgTe₄, with angles of 100, 101, 112 and 129°]", "Ga": "4 Te (2 at 2.59 and 2 at 2.67 Å) [GaTe₄ tetrahedron, angles 107 to 120°]", "Sb": "4 Te (2 at 2.89 and 2 at 2.97 Å) [SbTe₄, with angles of 94, 102 and 144°]", "Te1": "1 Ga at 2.59 Å, 2 Ag at 2.78 Å and 1 Sb at 2.97 Å", "Te2": "1 Ga at 2.67 Å, 2 Ag at 2.80 Å and 1 Sb at 2.89 Å"}, "lowest_mixture_of_other_formulas": [{"formula": "AgGaTe2", "space_group": "I-42d", "share_of_atoms": 0.5, "formation_energy_eV_per_atom": -0.301, "structure_is_from": "the Materials Project"}, {"formula": "Sb2Te3", "space_group": "R-3m", "share_of_atoms": 0.312, "formation_energy_eV_per_atom": -0.128, "structure_is_from": "the Materials Project"}, {"formula": "Ag2Te", "space_group": "P2_1/c", "share_of_atoms": 0.188, "formation_energy_eV_per_atom": -0.081, "structure_is_from": "the Materials Project"}], "energy_above_that_mixture_meV_per_atom": 99}, "structure": {"cell": {"a": 8.51, "b": 10.131, "c": 11.717}, "sites": [["Ag", "8b", 0.25, 0.25, 0], ["Ga", "4a", 0, 0, 0.2384], ["Sb", "4a", 0, 0, 0.7705], ["Te", "8c", 0, 0.221, 0.3489], ["Te", "8d", 0.2521, 0, 0.1025]], "relaxed_in": "r²SCAN+rVV10", "before_relaxation": {"source": "a calculated one from the Alexandria database", "space_group": "Fmm2", "cell": {"a": 8.702, "b": 10.074, "c": 12.305}, "sites": [["Ag", "8b", 0.25, 0.25, 0], ["Ga", "4a", 0, 0, 0.2452], ["Sb", "4a", 0, 0, 0.7642], ["Te", "8c", 0, 0.2218, 0.3576], ["Te", "8d", 0.2462, 0, 0.1084]]}}, "notes_on_the_results": {"notes": ["The states at the Fermi level are averaged over about 0.1 eV. Its bands overlap so little that this average may be what gives it most of them, so they and the Sommerfeld coefficient are only rough.", "Through its 4 Te, Ag shares corners with 4 Ag (Ag–Te–Ag 100 to 129°), 4 Ga and 4 Sb. Through its 4 Te, Ga shares corners with 8 Ag and 4 Sb. Through its 4 Te, Sb shares corners with 8 Ag and 4 Ga.", "The formation energy is relative to fcc Ag, α-Ga, rhombohedral Sb and trigonal Te.", "No lower state came from starting with parallel spins.", "It has no gap, as the valence and conduction bands overlap, by at least 0.17 eV.", "With spin–orbit coupling it has no gap, as the valence and conduction bands overlap by at least 0.21 eV. Without it there is none, as they overlap by at least 0.17 eV. The two overlaps come from different k-points, so a change in them needn't all be the coupling's."], "on_the_method": {"known_error": "On compounds with a large volume per atom in our tests, it missed measured formation enthalpies by 0.06 eV per atom and volumes by 1.7% on average. Its competing phases and elements may have used any of our builds. Put on one zero, their energies agreed within 0.13 meV per atom in nine of ten, but about one magnetic run in fifty ended in another state."}}, "run_times": {"relaxation_and_ground_state": ["The learned potential PET-MAD, first guess at the structure, which DFT may not use (8 atoms): 16 s on 4 vCPUs (AMD EPYC).", "r²SCAN+rVV10 single point, 5 runs (8 atoms): from 15 s (45 k-points, spin-polarised) to 27 s (6×6×6 k-mesh) on 4 vCPUs (AMD EPYC), summing to 1.7 min.", "r²SCAN+rVV10 single point (8 atoms, 432 k-points): 10 s on 16 vCPUs (AMD EPYC).", "r²SCAN+rVV10 relaxation (8 atoms, 75 k-points, 8 steps): 15 s on 16 vCPUs (AMD EPYC).", "r²SCAN+rVV10 single point with band energies, 2 runs (8 atoms, 192 k-points): 25 s (bands at 171 k-points) and 47 s (bands at 550 k-points) on 16 vCPUs (AMD EPYC).", "r²SCAN+rVV10 single point with band energies, 2 runs (8 atoms, 192 k-points): 21 s (bands at 8 k-points) and 24 s (bands at 11 k-points) on 4 vCPUs (AMD EPYC).", "r²SCAN+rVV10 single point with density of states (8 atoms, 105 k-points, 840-point k-mesh for the density of states): 21 s on 16 vCPUs (AMD EPYC).", "r²SCAN+rVV10+SOC single point with density of states (8 atoms, 105 k-points, 840-point k-mesh for the density of states): 44 s on 16 vCPUs (AMD EPYC).", "r²SCAN+rVV10+SOC single point with band energies (8 atoms, 105 k-points, bands at 11 k-points): 21 s on 16 vCPUs (AMD EPYC).", "Together these used 60 vCPU-minutes."]}}